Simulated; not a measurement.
{"formula": "Na4CdPt3O8", "space_group": "C2/m", "property": "orbital make-up of the electronic states", "method": {"name": "r²SCAN, with Löwdin's projections of the states", "program": "our DFT code", "known_error": "In our tests on 61 crystals, our DFT code and VASP agreed within 0.05 eV on a centre and 1 point on a share nine times in ten, but another choice of orbitals often changes a share by 10 to 60% of itself, and typically moves a centre by 0.1 eV, or by 0.3 for an early metal's d and 0.7 for a metal's p."}, "notes": ["Our DFT code projects the states on free atoms' orbitals, made orthogonal by Löwdin's method, and our own script averages over energy, so counts and shares are approximate.", "A shell's centre is the mean energy of the middle 80% of its filled states, over all its element's atoms, and its marks are the means around their 10% and 90% points. Its count includes its share of the bonds, so a formally empty shell has one too.", "What a shell has below the lowest energy that is counted, as in the 2s bands of N, O and F, is left out, so its count can be short.", "In our tests against measurement (in arXiv:1505.05245 and arXiv:2007.11150), r²SCAN put the d states of Zn and Cd 1.6 to 3.2 eV too high.", "Energies are from the valence-band top, and states are counted down to −12 eV, or −17 for Cd 4d. A shell may have gaps between its marks, so its centre is a mean and needn't be a level. Weight in a distant band can pull a mark far out, and the centre too.", "The shares of the highest filled and the lowest empty state are means over any states that are degenerate with them. Those within 0.3 eV can differ, since a flatter band nearby can outweigh that state.", "The rest of the states lies in shells that aren't named, such as most elements' outer s, or in no orbital, as between the atoms. Most metals' empty p shells aren't projected on, so their neighbours' counts and shares take in part of that weight.", "These states are calculated without spin–orbit coupling, which would split Pt 5d.", "The remaining notes are on the crystal's structure and ground state.", "The gap of an oxide of Zn, Cd, In or tetravalent Sn in r²SCAN is often half the real one."], "structure": {"cell": {"a": 11.667, "b": 6.237, "c": 6.092, "beta": 118.12}, "sites": [["Na", "2a", 0, 0, 0], ["Na", "2b", 0, 0.5, 0], ["Na", "4f", 0.25, 0.25, 0.5], ["Cd", "2c", 0, 0, 0.5], ["Pt", "2d", 0, 0.5, 0.5], ["Pt", "4e", 0.25, 0.25, 0], ["O", "4i", 0.2138, 0, 0.1766], ["O", "4i", 0.252, 0, 0.7839], ["O", "8j", 0.0537, 0.2715, 0.7683]], "relaxed_in": "r²SCAN", "starting_structure": "a calculated one from the Alexandria database"}, "values": {"filled_shells": {"Cd 4d": {"electrons_per_atom": 9.9, "centre_eV": -7.98, "lower_mark_eV": -8.2, "upper_mark_eV": -6.0}, "Pt 5d": {"electrons_per_atom": 7.9, "centre_eV": -3.33, "lower_mark_eV": -6.8, "upper_mark_eV": -0.6}, "O 2p": {"electrons_per_atom": 5.0, "centre_eV": -3.92, "lower_mark_eV": -6.7, "upper_mark_eV": -1.1}}, "shares_within_0.3_eV_of_the_valence_band_top_percent": {"Pt 5d": 56, "O 2p": 41, "the rest": 4}, "shares_within_0.3_eV_of_the_conduction_band_bottom_percent": {"Pt 5d": 45, "O 2p": 27, "the rest": 28}, "shares_of_the_highest_filled_state_percent": {"Pt 5d": 56, "O 2p": 42, "the rest": 2}, "shares_of_the_lowest_empty_state_percent": {"Pt 5d": 40, "O 2p": 21, "the rest": 39}}, "ground_state": {"method": "r²SCAN", "program": "our DFT code", "energy_above_hull_meV_per_atom": 56, "magnetic_order": "none"}, "run_times": {"this_property": ["Our DFT code, r²SCAN single point with density of states (16 atoms, 5×5×5 k-mesh, 11×11×11 k-mesh for the density of states): 49 s on 16 vCPUs (Intel Xeon)."]}}